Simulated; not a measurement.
{"formula": "V4InAlN2", "space_group": "P-6m2", "property": "orbital make-up of the electronic states", "method": {"name": "r²SCAN, with Löwdin's projections of the states", "program": "our DFT code", "known_error": "In our tests on 61 crystals, our DFT code and VASP agreed within 0.05 eV on a centre and 1 point on a share nine times in ten, but another choice of orbitals often changes a share by 10 to 60% of itself, and typically moves a centre by 0.1 eV, or by 0.3 for an early metal's d and 0.7 for a metal's p."}, "notes": ["Our DFT code projects the states on free atoms' orbitals, made orthogonal by Löwdin's method, and our own script averages over energy, so counts and shares are approximate.", "A shell's centre is the mean energy of the middle 80% of its filled states, over all its element's atoms, and its marks are the means around their 10% and 90% points. Its count includes its share of the bonds, so a formally empty shell has one too.", "What a shell has below the lowest energy that is counted, as in the 2s bands of N, O and F, is left out, so its count can be short.", "Energies are from the Fermi level, and states are counted down to −12 eV, or −17 for In 5s. A shell may have gaps between its marks, so its centre is a mean and needn't be a level. Weight in a distant band can pull a mark far out, and the centre too.", "Densities of states are of both spins, and are converged to about 5%, except beside narrow peaks and in dips. Those at the Fermi level are averaged over about 0.1 eV, so beside a steep edge they take in its tail.", "The rest of the states lies in shells that aren't named, such as most elements' outer s, or in no orbital, as between the atoms. Most metals' empty p shells aren't projected on, so their neighbours' counts and shares take in part of that weight.", "These states are calculated without spin–orbit coupling, which would split In 5p.", "The remaining notes are on the crystal's structure and ground state.", "r²SCAN can give a metal moments that are too large, or that the real one lacks, and can choose the wrong order."], "caution": "The crystal's structure or ground state is in some doubt; see the notes after the results.", "structure": {"cell": {"a": 2.923, "c": 13.467}, "sites": [["V", "2g", 0, 0, 0.3397], ["V", "2h", "1/3", "2/3", 0.1753], ["In", "1a", 0, 0, 0], ["Al", "1d", "1/3", "2/3", 0.5], ["N", "2i", "2/3", "1/3", 0.257]], "relaxed_in": "r²SCAN", "starting_structure": "a calculated one from the Open Quantum Materials Database"}, "values": {"filled_shells": {"V 3d": {"electrons_per_atom": 3.8, "centre_eV": -2.47, "lower_mark_eV": -6.4, "upper_mark_eV": -0.4}, "In 5s": {"electrons_per_atom": 1.0, "centre_eV": -6.53, "lower_mark_eV": -10.2, "upper_mark_eV": -2.5}, "In 5p": {"electrons_per_atom": 2.3, "centre_eV": -4.01, "lower_mark_eV": -8.4, "upper_mark_eV": -1.6}, "Al 3p": {"electrons_per_atom": 2.3, "centre_eV": -3.51, "lower_mark_eV": -7.3, "upper_mark_eV": -1.5}, "N 2p": {"electrons_per_atom": 4.1, "centre_eV": -6.33, "lower_mark_eV": -7.6, "upper_mark_eV": -4.9}}, "states_at_the_fermi_level_per_eV_per_atom": 0.53, "mean_states_per_eV_per_atom_in_ranges_from_the_fermi_level": {"−1.5 to 0 eV": 0.52, "−0.3 to 0 eV": 0.53, "0 to 0.3 eV": 0.67, "0 to 1.5 eV": 0.9}, "shares_at_the_fermi_level_percent": {"V 3d": 90, "N 2p": 3, "Al 3p": 2, "In 5p": 2, "the rest": 3}, "states_at_the_fermi_level_per_eV_per_atom_of_its_element": {"V 3d": 0.94, "In 5s": 0.015, "In 5p": 0.071, "Al 3p": 0.098, "N 2p": 0.073}}, "ground_state": {"method": "r²SCAN", "program": "our DFT code", "energy_above_hull_meV_per_atom": 95, "magnetic_order": "antiferromagnetic"}, "notes_on_the_results": {"notes": ["Within 1.5 eV of the Fermi level the density of states, per eV and atom and averaged over about 0.1 eV, is highest (1.18) at +1.30 eV. Within 1.5 eV of the Fermi level it is lowest (0.41) at the lower end of that range.", "The remaining notes are on the crystal's structure and ground state.", "In its magnetic order, a distortion strains the crystal by up to 0.3% and shifts atoms by up to 0.03 Å, which is averaged out in the structure that is given."]}, "run_times": {"this_property": ["Our DFT code, r²SCAN single point with density of states (16 atoms, 252 k-points, 1,430-point k-mesh for the density of states, spin-polarised): 2.1 min on 16 vCPUs (Intel Xeon)."]}}